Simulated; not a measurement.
{"material": "anatase TiO₂ with 1 Zn for Ti and 2 F for O in 16 formula units, in the lowest arrangement found, stress-free", "wanted": "its permittivity, soft modes and gap, as a capacitor's dielectric", "series": ["anatase TiO₂ with 1 M for Ti and 2 F for O in 16 formula units, in the lowest arrangement found, stress-free: M changes", "anatase TiO₂ with 1 Zn for Ti in 16 formula units, made neutral, in the lowest arrangement found, stress-free: what makes it neutral changes", "anatase TiO₂ with n times 1 Zn for Ti and 2 F for O, in the lowest arrangement found, stress-free: the share changes"], "method": "Plane-wave PAW DFT in VASP 6.6.1 (a patched build, r10), at 0 K and without spin, in a neutral periodic cell, Ti₁₅ZnO₃₀F₂. It has a cutoff of 600 eV, mostly the GW potentials, a correction for Pulay stress, and 4 k-points, moved a quarter of a step off Γ. The learned potential PET-MAD relaxed all 104 distinct arrangements of the added and missing atoms. It then searched for distortions from 222 shaken starts, and PBEsol relaxed its lowest 6 minima and went on from the lowest. The arrangements had two searches, of which the second and longer favoured symmetric ones, and replaced the first only if PBEsol put it 3 meV per formula unit lower. Each functional relaxed the atoms and the lattice itself, and went on downhill wherever a vibration at Γ was unstable, alone or with a strain, whose stiffness was taken from the learned potential. So only distortions with this cell's period were tried. Force constants are by central differences: along all 141 directions in PBEsol, and along the soft and polar ones (22 in r²SCAN+rVV10 and 20 in the LDA) in the others, with PBEsol's between the rest. Optical permittivities and Born charges are by perturbation theory, which VASP doesn't have for meta-GGAs. So each permittivity that is labelled r²SCAN+rVV10 has that functional's structure and forces, but PBEsol's optical part and Born charges on that structure. For fields of 1 MV/cm, the atoms are relaxed at fixed strain under the field's forces on their zero-field Born charges, with the symmetry that the field leaves. Gaps are on a finer mesh through Γ. A hybrid's is for the r²SCAN+rVV10 structure, as PBEsol's gap there plus the hybrid's change from it on a coarse mesh. The dielectric-dependent hybrid is PBE0 with its share of exact exchange set to 1 over PBEsol's mean optical permittivity there. In r²SCAN+rVV10 the force on an atom of Zn has a numerical ripple as it crosses the real-space grid. That was measured by sliding the whole crystal rigidly, at one k-point, and taken off the force constants, though some of it remains in the structure and in the values in a field. ", "definitions": "Permittivities are relative and at fixed strain, for one domain with classical ions at 0 K, and have no part from moving walls, hopping defects or carriers. a, b and c are the conventional axes of the ideal anatase structure, as this cell deforms them. Where it shears them, values along a, b and c are along the three perpendicular directions that lie nearest to them. A mean is a third of the trace. A numerical range is for every force constant being 0.1 eV/Å² stiffer or softer, and a permittivity is given as over a value where a direction that carries a dipole is too flat to resolve. The permittivity between two fields is the change in electric displacement over the change in field, each applied to the relaxed cell. An axis's soft mode is the lowest transverse vibration that gives at least a tenth of the ions' permittivity along it, or else the one that gives most. Where several give about a tenth, a slight change in the forces can change which that is. A negative frequency is an imaginary one. A polar distortion is one that allows a polarisation which the ions on their ideal sites wouldn't, and may be only a dopant's off-centring. Shifts are from the nearest ideal sites, less the anions' mean shift. Their polarisation has no part from the electrons, and includes that of the atoms that move around a dopant or vacancy, which isn't ferroelectricity. Space groups hold within 0.012 Å, and coordinations are Hoppe's effective ones. A cell's framework is the bonds of the cations on Ti's sites, up to 1.3 times each one's mean length. The cell counts as its phase while it keeps most of the ideal framework's bonds, gains few others, and keeps roughly its shape, so it may be tilted, distorted, or rebuilt around a dopant.", "known_errors": ["Against measurements, where the first method is judged by marks that were set beforehand. In these checks alone, a cell with any polar distortion counts as having a 1/ε of 0, since none of the measured crystals is ferroelectric.", "1/ε of rutile, anatase, SnO₂ and GeO₂ at room temperature, in r²SCAN+rVV10, PBEsol and the LDA: 7 values are off by a mean 27%, 31% and 21%, or with signs −23%, −31% and −19% (mark 20%). That misses.", "1/ε of rutile, titanates and BaZrO₃ under 50 K, in r²SCAN+rVV10, PBEsol and the LDA: 6 values are off by a mean 32%, 49% and 31%, or with signs −27%, −49% and −2.7% (mark 20%). That misses.", "1/ε between undoped oxides or their axes, in r²SCAN+rVV10, PBEsol and the LDA: 20 changes are off by 23%, 24% and 26% of their mean size (mark 50%); the sign is right in 20, 20 and 20 of 20 (mark 80%). That passes. Scored again afterwards, with each polar cell's own permittivity: 20 changes are off by 24%, 26% and 26% of their mean size; the sign is right in 20, 19 and 20 of 20.", "1/ε with doping or alloying, in rutile, perovskites and MgO, where Al in rutile has only a sign, in r²SCAN+rVV10, PBEsol and the LDA: 7 changes are off by 132%, 122% and 136% of their mean size (mark 50%); the sign is right in 8, 5 and 7 of 10 (mark 80%). That misses. Scored again afterwards, with each polar cell's own permittivity: 7 changes are off by 62%, 72% and 63% of their mean size; the sign is right in 8, 6 and 7 of 10.", "SrTiO₃'s permittivity between ±1 MV/cm at room temperature, from a fit that is probably extrapolated, and which of two directions in rutile a field lowers more, in r²SCAN+rVV10, PBEsol and the LDA: 1 value is off by 39%, 54% and 17%, or with signs 39%, 54% and 17% (mark 30%); the sign is right in 1, 1 and 1 of 1 (mark 100%). That misses.", "Undoped oxides' soft modes at room temperature, in r²SCAN+rVV10, PBEsol and the LDA: 11 values are off by a mean 17%, 27% and 15%, or with signs −14%, −27% and −9% (mark 15%). That misses.", "Undoped oxides' lattice constants at room temperature, in r²SCAN+rVV10, PBEsol and the LDA: 12 values are off by a mean 0.2%, 0.3% and 1.2%, or with signs −0.2%, −0.3% and −1.2% (mark 0.5%). That passes.", "Undoped oxides' optical permittivity, which for the first method is PBEsol's on its structure, in r²SCAN+rVV10, PBEsol and the LDA: 7 values are off by a mean 15%, 16% and 15%, or with signs 15%, 16% and 15% (mark 10%). That misses.", "Undoped oxides' gaps, mostly optical ones, in HSE06, the dielectric-dependent hybrid, r²SCAN+rVV10, PBEsol and the LDA: 18 values are off by a mean 8%, 6%, 29%, 42% and 40%, or with signs −2.6%, 3.0%, −29%, −42% and −40% (mark 10%); 11 changes are off by 38%, 20%, 38%, 48% and 43% of their mean size (mark 50%); the sign is right in 10, 11, 10, 9 and 10 of 11 (mark 80%). That passes.", "A ferroelectric cell's permittivity is that of one frozen domain. So a dopant or strain that makes it more polar can lower it here, and yet raise it at room temperature, by bringing the Curie point nearer. No such permittivity has a check against measurements.", "A finer k-mesh moved a soft mode's force constant by up to 0.1 eV/Å² in rutile, anatase and SrTiO₃, which is about 3% of a permittivity of 100, and 30% of one of 1,000. Equivalent axes can differ by as much. Four cases were repeated whole on finer meshes, which moved their gaps by under 1%.", "In the first 63 repeats in Quantum ESPRESSO, with other potentials, PBEsol's 1/ε differed by a median 3%. Soft crystals differed more: KTaO₃'s permittivity was about 330 here and 2,500 there, and BaO's 109 and 75.", "A doped cell is one arrangement, and not an average over them. So the arrangement, and the cell's shape, can decide the sign of a change, and of a trend with the share.", "The learned potential slightly favours polar forms. Of the first 135 cells that were searched again from another seed, two ended lower, by 1 and 4 meV per formula unit. "], "static_permittivity_along_a_b_c": {"r²SCAN+rVV10": [53.5, 53.5, 25.7], "PBEsol": [58.7, 58.7, 27.4], "LDA": [48.2, 48.2, 25.6]}, "mean_static_permittivity": {"r²SCAN+rVV10": 44.2, "PBEsol": 48.2, "LDA": 40.7}, "optical_permittivity_along_a_b_c": {"PBEsol on the r²SCAN+rVV10 structure": [6.35, 6.35, 6.03], "PBEsol": [6.34, 6.34, 6.03], "LDA": [6.39, 6.39, 6.05]}, "along b (the most polarisable axis in PBEsol)": {"static_permittivity's_numerical_range": {"r²SCAN+rVV10": [52.5, 54.6], "PBEsol": [57.5, 60.0], "LDA": [47.4, 49.1]}, "permittivity_between_fields_of_±1_MV_per_cm": {"r²SCAN+rVV10": 53.2, "PBEsol": 58.1, "LDA": 47.9}, "polarisation_gained_in_each_field_uC_per_cm2": {"r²SCAN+rVV10": [4.62, 4.62], "PBEsol": [5.05, 5.05], "LDA": [4.16, 4.16]}, "energy_stored_in_each_field_J_per_cm3": {"r²SCAN+rVV10": [2.31, 2.31], "PBEsol": [2.51, 2.51], "LDA": [2.08, 2.08]}}, "soft_mode_along_a_b_c_per_cm": {"r²SCAN+rVV10": [243, 243, 336], "PBEsol": [152, 152, 323], "LDA": [155, 155, 344]}, "its_share_of_the_ions'_permittivity": {"r²SCAN+rVV10": [0.47, 0.47, 0.61], "PBEsol": [0.12, 0.12, 0.64], "LDA": [0.1, 0.1, 0.63]}, "the_cell's_lowest_and_highest_optical_vibration_per_cm": {"PBEsol": [68, 868]}, "gap_eV": {"r²SCAN+rVV10": 2.44, "PBEsol": 2.04, "LDA": 1.98, "HSE06": 3.64, "dielectric-dependent hybrid": 3.53}, "dielectric-dependent_hybrid's_share_of_exact_exchange": 0.16, "space_group": {"r²SCAN+rVV10": "P-4m2", "PBEsol": "P-4m2", "LDA": "P-4m2"}, "a_b_c_A": {"r²SCAN+rVV10": [3.788, 3.788, 9.533], "PBEsol": [3.784, 3.784, 9.563], "LDA": [3.754, 3.754, 9.468]}, "angles_deg": {"r²SCAN+rVV10": [90.0, 90.0, 90.0], "PBEsol": [90.0, 90.0, 90.0], "LDA": [90.0, 90.0, 90.0]}, "volume_per_formula_unit_A3": {"r²SCAN+rVV10": 34.2, "PBEsol": 34.23, "LDA": 33.36}, "mean_polar_shift_of_Ti_along_a_b_c_A": {"r²SCAN+rVV10": [0.0, 0.0, 0.0], "PBEsol": [0.0, 0.0, 0.0], "LDA": [0.0, 0.0, 0.0]}, "what_explains_them_in_r²SCAN+rVV10": {"by_element": {"Ti": {"mean_bond_A": 1.941, "shortest_bond_A": 1.826, "coordination": 5.9, "largest_shift_A": 0.09, "mean_PBEsol_born_charge_along_a_b_c_e": [6.23, 6.23, 5.69]}, "Zn": {"mean_bond_A": 2.039, "shortest_bond_A": 1.997, "coordination": 5.5, "largest_shift_A": 0.0, "mean_PBEsol_born_charge_along_a_b_c_e": [2.93, 2.93, 2.41]}, "O": {"largest_shift_A": 0.12, "mean_PBEsol_born_charge_along_a_b_c_e": [-3.07, -3.07, -2.85]}, "F": {"largest_shift_A": 0.25, "mean_PBEsol_born_charge_along_a_b_c_e": [-2.18, -2.18, -1.1]}}, "framework's_bonds": {"ideal": 96, "lost": 0, "new": 0}, "valence_edge": {"over_the_mean_potential_at_the_oxygen_cores_eV": 122.44, "elements'_shares": {"O": 0.81, "Zn": 0.14, "Ti": 0.05}}, "conduction_edge": {"over_the_mean_potential_at_the_oxygen_cores_eV": 124.87, "elements'_shares": {"Ti": 0.97}}}, "changes": {"from": "anatase TiO₂, stress-free", "1000 over the mean static permittivity": {"r²SCAN+rVV10": 1.6, "PBEsol": 1.4, "LDA": 2.2, "methods_agree_on_the_sign": "yes"}, "the permittivity between fields of ±1 MV/cm along the most polarisable axis": {"r²SCAN+rVV10": -4.1, "PBEsol": -4.5, "LDA": -5.2, "methods_agree_on_the_sign": "yes"}, "the gap, in eV": {"r²SCAN+rVV10": -0.11, "PBEsol": -0.1, "LDA": -0.13, "HSE06": -0.05, "dielectric-dependent hybrid": 0.03, "methods_agree_on_the_sign": "no"}}, "r²SCAN+rVV10_structure": {"cell_A": [[7.577, 0.0, 0.0], [0.0, 7.577, 0.0], [0.0, 0.0, 9.533]], "fractional_positions": {"Ti": "0.9991 0.0009 0.0000; 0.2500 0.2500 0.5009; 0.0120 0.2500 0.2492; 0.2500 0.9994 0.7506; 0.9991 0.4991 0.0000; 0.2500 0.7500 0.5000; 0.0006 0.7500 0.2494; 0.2500 0.5006 0.7506; 0.5009 0.0009 0.0000; 0.4880 0.2500 0.2492; 0.7500 0.9880 0.7508; 0.5009 0.4991 0.0000; 0.7500 0.7500 0.4991; 0.4994 0.7500 0.2494; 0.7500 0.5120 0.7508", "Zn": "0.7500 0.2500 0.5000", "O": "0.9979 0.0005 0.2082; 0.2500 0.2500 0.7056; 0.0048 0.2500 0.4463; 0.2500 0.9982 0.9570; 0.2500 0.9997 0.5417; 0.0025 0.2500 0.0382; 0.2500 0.2500 0.2796; 0.9995 0.0021 0.7918; 0.9979 0.4995 0.2082; 0.2500 0.7500 0.7085; 0.0003 0.7500 0.4583; 0.2500 0.5018 0.9570; 0.2500 0.5003 0.5417; 0.0018 0.7500 0.0430; 0.2500 0.7500 0.2915; 0.9995 0.4979 0.7918; 0.5021 0.0005 0.2082; 0.4952 0.2500 0.4463; 0.7500 0.9975 0.9618; 0.7500 0.9952 0.5537; 0.4975 0.2500 0.0382; 0.5005 0.0021 0.7918; 0.5021 0.4995 0.2082; 0.7500 0.7500 0.7204; 0.4997 0.7500 0.4583; 0.7500 0.5025 0.9618; 0.7500 0.5048 0.5537; 0.4982 0.7500 0.0430; 0.7500 0.7500 0.2944; 0.5005 0.4979 0.7918", "F": "0.7500 0.2500 0.7342; 0.7500 0.2500 0.2658"}}, "run_times": ["a search with the learned potential PET-MAD (48 atoms): 390 s on 16 vCPUs (AMD EPYC).", "a search with the learned potential PET-MAD (48 atoms): 292 s on 32 vCPUs (Intel Xeon).", "PBEsol relaxation in VASP, 7 runs (48 atoms): 208 to 543 s each on 32 vCPUs (AMD EPYC, Intel Xeon).", "PBEsol forces on displaced atoms in VASP, 2 runs (48 atoms): 1,467 to 2,303 s each on 32 vCPUs (AMD EPYC, Intel Xeon).", "r²SCAN+rVV10 relaxation in VASP (48 atoms): 1,039 s on 32 vCPUs (AMD EPYC).", "PBEsol permittivity and Born charges by perturbation theory in VASP, 2 runs (48 atoms): 2,458 to 2,486 s each on 32 vCPUs (AMD EPYC, Intel Xeon).", "r²SCAN+rVV10 forces on displaced atoms in VASP, 3 runs (48 atoms): 659 to 1,468 s each on 32 vCPUs (AMD EPYC).", "r²SCAN+rVV10 forces on a crystal that slides across the grid in VASP (48 atoms): 1,374 s on 16 vCPUs (AMD EPYC).", "r²SCAN+rVV10 relaxation under constant forces in VASP (48 atoms): 1,471 s on 32 vCPUs (AMD EPYC).", "r²SCAN+rVV10 levels on a fine mesh in VASP (48 atoms): 1,325 s on 32 vCPUs (AMD EPYC).", "PBEsol relaxation under constant forces in VASP (48 atoms): 371 s on 32 vCPUs (AMD EPYC).", "PBEsol levels on a fine mesh in VASP, 2 runs (48 atoms): 570 to 1,200 s each on 32 vCPUs (AMD EPYC, Intel Xeon).", "LDA relaxation in VASP (48 atoms): 350 s on 32 vCPUs (Intel Xeon).", "LDA forces on displaced atoms in VASP (48 atoms): 1,102 s on 32 vCPUs (AMD EPYC).", "LDA permittivity and Born charges by perturbation theory in VASP (48 atoms): 2,165 s on 32 vCPUs (AMD EPYC).", "LDA relaxation under constant forces in VASP (48 atoms): 277 s on 32 vCPUs (AMD EPYC).", "LDA levels on a fine mesh in VASP (48 atoms): 1,031 s on 32 vCPUs (AMD EPYC).", "HSE06 single point in VASP (48 atoms): 1,377 s on 32 vCPUs (AMD EPYC).", "dielectric-dependent hybrid single point in VASP (48 atoms): 2,010 s on 32 vCPUs (Intel Xeon)."]}